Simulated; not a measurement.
{"formula": "Ra4PbF10", "space_group": "R-3m", "property": "band gap", "method": {"name": "HSE06, without phonons or spin–orbit coupling, but for the values that name the coupling", "program": "dft", "known_error": "In our tests on ten halides of Tl or Pb, HSE06 without spin–orbit coupling missed the measured gap by 0.3 eV on average, either way."}, "notes": ["HSE06's band edges were sought on its k-mesh, at points where the ground state's bands lie at or near their edges, and where its own levels pointed to a narrower gap. So a place that symmetry doesn't fix is usually taken from those bands, and is only rough.", "The change that spin–orbit coupling makes to the gap is from HSE06 made self-consistent with it.", "In our tests on five halides of Tl or Pb, HSE06's gap with the coupling was 0.4 to 1.0 eV narrower than the measured one.", "Coordinates of k are in the reciprocal axes of the conventional cell.", "The remaining notes are on the crystal's structure and ground state.", "Nearly all the compounds of Ra from which the hull is built are copies of like elements' compounds, so a missing competing phase is likelier than usual."], "structure": {"cell": {"a": 4.465, "c": 54.28}, "sites": [["Ra", "6c", 0, 0, 0.201], ["Ra", "6c", 0, 0, 0.3968], ["Pb", "3a", 0, 0, 0], ["F", "6c", 0, 0, 0.0461], ["F", "6c", 0, 0, 0.1499], ["F", "6c", 0, 0, 0.2523], ["F", "6c", 0, 0, 0.3463], ["F", "6c", 0, 0, 0.4481]], "relaxed_in": "r²SCAN", "starting_structure": "a guess, made by putting other elements into another crystal's structure, with its cell estimated from like compounds, by learned potentials and a fit to DFT's volumes"}, "values": {"band_gap_eV": 6.16, "gap_type": "indirect", "valence_top_at": "near k = (0.31, 0.31, 1.13)", "conduction_bottom_at": "zone-boundary point k = (0, 0, 1.5)", "least_direct_gap_eV": 6.4, "least_direct_gap_at": "zone-boundary point k = (0.5, 0, 0.5)", "band_gap_with_spin_orbit_eV": 5.88, "least_direct_gap_with_spin_orbit_eV": 5.92}, "ground_state": {"method": "r²SCAN", "program": "dft", "energy_above_hull_meV_per_atom": 11, "band_gap_eV": 5.23, "band_gap_with_spin_orbit_eV": 4.95, "magnetic_order": "none"}, "run_times": {"this_property": ["HSE06 single point with band energies (15 atoms, 25 k-points, bands at 4 k-points): 26 s on 32 vCPUs (Intel Xeon).", "HSE06 single point with band energies (15 atoms, 16 k-points, bands at 4 k-points): 29 s on 16 vCPUs (Intel Xeon).", "HSE06+SOC single point with band energies (15 atoms, 16 k-points, bands at 4 k-points): 7.0 min on 32 vCPUs (AMD EPYC).", "Together these used 4.1 vCPU-hours."]}}